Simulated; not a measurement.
{"formula": "CaGe2O5", "space_group": "P-1", "property": "point defect", "of": {"defect": "N on O's site", "site": ["O", "2i", 0.3777, 0.2346, 0.0656]}, "method": {"name": "r²SCAN supercell at one k-point, searched from several starting structures in PBEsol, corrected for its size, and set against HSE06's band edges", "program": "VASP 6.6.1, with our DFT code for the band edges and the permittivity, and pydefect 0.10.1 for the correction", "known_error": "Twenty-four acceptors' levels were 0.26 eV from measured ones on average, and mostly too deep; formation energies were 0.5 eV off for Schottky and Frenkel pairs, nearly all in halides, and a like calculation of neutral oxygen vacancies was 0.8 eV off."}, "notes": ["N₂ and O₂ are taken as no richer than at 1000 K and 1 bar, and all else is at 0 K.", "The remaining notes are on the crystal's structure and ground state.", "The gap in r²SCAN is typically 20 to 30% too narrow, by our tests."], "caution": "Some of these results are doubtful; see the notes after them.", "structure": {"cell": {"a": 5.424, "b": 5.536, "c": 6.882, "alpha": 105.19, "beta": 101.96, "gamma": 106.73}, "sites": [["Ca", "2i", 0.3387, 0.6807, 0.2308], ["Ge", "1a", 0, 0, 0], ["Ge", "1b", 0, 0, 0.5], ["Ge", "2i", 0.3113, 0.6807, 0.7421], ["O", "2i", 0.068, 0.9299, 0.2459], ["O", "2i", 0.0787, 0.6851, 0.8849], ["O", "2i", 0.2597, 0.3571, 0.5812], ["O", "2i", 0.3, 0.8867, 0.589], ["O", "2i", 0.3777, 0.2346, 0.0656]], "relaxed_in": "r²SCAN", "starting_structure": "a measured one from the Crystallography Open Database"}, "values": {"host_band_gap_eV": 4.62, "stable_charges": null, "transition_levels": [{"charges": "+3/+2", "above_valence_band_eV": 0.61, "below_conduction_band_eV": 4.02}, {"charges": "+2/+1", "above_valence_band_eV": null, "below_conduction_band_eV": null}, {"charges": "+1/0", "above_valence_band_eV": null, "below_conduction_band_eV": null}, {"charges": "0/-1", "above_valence_band_eV": 2.02, "below_conduction_band_eV": 2.61}], "formation_energy_with_fermi_level_at_valence_band_top_eV": {"+3": -0.01, "+2": 0.59, "+1": null, "0": 3.13, "-1": 5.14}, "formation_energy_with_fermi_level_in_mid_gap_eV": 2.83, "growth_for_these_energies": {"favours_the_defect": "most", "chemical_potentials_from_elements_at_0_K_eV": {"N": -1.03, "O": -2.79}, "in_equilibrium_with": ["elemental Ge", "N₂ gas at 1000 K and 1 bar", "solid CaGeO₃ from the Materials Project"]}, "unpaired_electrons": {"+3": 0, "+2": 1, "+1": 0, "0": 1, "-1": 0}, "capture_of_a_carrier": {"charge_before": 0, "captures": "electron", "zero_phonon_line_eV": 2.61, "relaxation_energy_eV": 1.23, "mean_phonon_energy_meV": 60, "huang_rhys_factor": 20.3, "classical_barrier_to_nonradiative_capture_eV": 0.39, "emission_peak_if_radiative_eV": 1.38, "emission_width_at_300_K_eV": 0.71}}, "ground_state": {"method": "r²SCAN", "program": "our DFT code", "energy_above_hull_meV_per_atom": 0, "magnetic_order": "none"}, "notes_on_the_results": {"notes": ["Charges from +3 to −1 were calculated, in a supercell of 80 atoms whose images lie 9.9 Å apart. There, at one mean-value k-point, away from Γ, VASP relaxed 18 defect structures with PBEsol, and then, with r²SCAN, the best at each charge that the defect held. A relaxation stops, often at its first step in the second functional, once it is predicted to gain under 4 meV more in the first or 8 meV in the second, and that gain is counted. One that runs out of steps may have up to 50 meV left. The size correction (after Kumagai and Oba) uses a static permittivity of 10.7 to 12.1 by axis. Of three sites it is on the one that is lowest at a charge of −1, by 0.08 and 0.86 eV in PBEsol. Its other charges were started only there, and on another site its levels may differ. Of the five sites that O has, only three were calculated.", "Aligned by the mean electrostatic potential, HSE06's valence-band top lies 0.84 eV below r²SCAN's, and its conduction-band bottom 0.33 eV above r²SCAN's, whose gap is 3.46 eV with the supercell's settings. Unless it is said below, a deep level stays put while those edges move, so its depth changes by that edge's shift.", "At a charge of −1, it has 2 Ge at 1.77 to 1.87 Å and 2 Ca at 2.53 to 2.60 Å, where O had 2 Ge at 1.76 to 1.97 Å and 1 Ca at 2.52 Å. At a charge of 0, with one unpaired electron and 77% of the atoms' spin on one N, it has 2 Ge at 1.85 to 1.99 Å and 2 Ca at 2.72 Å, where O had 2 Ge at 1.76 to 1.97 Å and 2 Ca at 2.52 to 2.85 Å. At a charge of +2, with one unpaired electron and 89% of the atoms' spin on one N and one O, it has 1 O at 1.36 Å and 2 Ge at 1.90 to 2.02 Å, where O had 2 Ge at 1.76 to 1.97 Å and 1 Ca at 2.52 Å, and lies 0.8 Å off the site, and one O atom has moved 0.7 Å towards the defect's site. At a charge of +3, it has 2 O at 1.37 to 1.59 Å and 1 Ge at 1.87 Å, where O had 2 Ge at 1.76 to 1.97 Å and 1 Ca at 2.52 Å, and lies 1.5 Å off the site, and 2 Ge atoms have moved 0.8 to 0.9 Å away from the defect's site.", "At a charge of 0 the defect can capture an electron from the conduction-band bottom, which frees 2.61 eV. The atoms then move, by 2.1 amu^½ Å in mass-weighted distance, and give 1.23 eV to phonons, so the emission peaks at 1.38 eV. Of that relaxation, 0.41 eV is the correction for the cell's size, mostly for the ions' polarisation beyond it. The motion and its forces are only those within the cell. By the forces that set off that motion, the phonons' mean energy is 60 meV, and so the Huang–Rhys factor is 20. That makes the band 0.64 eV wide at half its height in the cold, and 0.71 eV at 300 K. The two states' parabolas cross 0.39 eV up, which is the classical barrier to capture without light. Any error in HSE06's gap passes into these energies. Stiff modes rule the phonons' mean energy, so the Huang–Rhys factor is a lower bound. In our tests in GaN, this method's emission peaks were 0.15 to 0.9 eV too low.", "The closed shell at a charge of +1 came out unstable beside a stable open one, from whose structure it wasn't started. So a lower form or spin of it may have been missed, and its energy and levels aren't settled.", "These numbers aren't settled, and are only for information. The charges that came out stable are +3, +2, 0 and −1. With the Fermi level at the valence-band top, the formation energy came out at 1.96 eV at a charge of +1. Counted from the valence-band top, the runs put the level (+2/0) at 1.27 eV.", "The level (+3/+2) lies inside r²SCAN's own valence band, and would leave the gap if it moved with that edge to HSE06's. By this method, the last hole at a charge of +3 is bound hardly more deeply, if at all, than one that traps itself in the perfect crystal, which gains 0.87 eV with its self-interaction avoided. So it may belong or pass to the host, and that charge may not be stable. Its structure at a charge of +1 isn't described here, and may differ by bonds that are broken or made. Only the nearest neighbours are listed, so longer bonds may be left out. HSE06 often makes so wide a gap too narrow, by a few tenths of an eV or, in the widest, by over 2 eV, so levels may lie further from one edge or both than is given, and one just inside the true gap may be missed. The edges' error also passes into the formation energies of charged states, and of those with a shallow or localised carrier.", "Another form of this crystal is 2 meV per atom lower, so this one may be unstable to a distortion that this supercell can't hold."]}, "run_times": {"this_property": ["Our DFT code, r²SCAN single point (16 atoms, 60 k-points): 7 s on 4 vCPUs (AMD EPYC).", "Our DFT code, HSE06 single point with band energies (16 atoms, 36 k-points, bands at 1 k-point): 27 s on 16 vCPUs (AMD EPYC).", "Our DFT code, r²SCAN single point with band energies (16 atoms, 120 k-points, bands at 4 k-points): 8 s on 16 vCPUs (AMD EPYC).", "Our DFT code, r²SCAN DFPT Γ-point phonons, permittivity and Born charges with their ground state (16 atoms, 60 k-points, 60-point k-mesh for the density and further k-points of its own for the field's response): 38 s on 16 vCPUs (AMD EPYC).", "pydefect, finite-size charge corrections, 21 runs: 1 to 3 s each on 4 vCPUs, summing to 45 s.", "Its runs, timed or not, include those on the perfect crystal, and any on an element, but not those behind its hull of competing phases."]}}